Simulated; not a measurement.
{"formula": "AgPuF6", "space_group": "R-3", "property": "magnetic ground state among collinear orders", "method": {"name": "r²SCAN", "program": "dft", "known_error": "On compounds of Ce, Yb and the actinides in our tests, it told rightly whether a magnet has a net moment or is an antiferromagnet in 29 of 41, and gave moments to 30 of 43 that have no magnetic order."}, "notes": ["The moments are spins alone, and a site's is that within a sphere whose radius is about 0.4 of its atom's shortest bond.", "The values with spin–orbit coupling rest on a further run, with no atom moved and the spins started along c. All the others leave it out. A small change in an actinide's spin doesn't show that the coupling matters little.", "A partly filled 5f shell has several states in r²SCAN, and a calculation can end in one that is up to 0.1 eV per atom above the lowest, with another gap and another ranking of the magnetic orders.", "The moments on plutonium are the spins alone, without the orbital moment, which opposes the spin and is usually as large or larger. The real moments on plutonium, and their order, may be quite different, or they may vanish.", "r²SCAN puts the filled 5f levels of plutonium too high and the empty ones too low, so the real gap may be much wider than r²SCAN's, as it was by 1.5 to 2 eV in our tests of three dioxides."], "caution": "Some of these results are doubtful; see the notes after them.", "structure": {"cell": {"a": 5.597, "c": 16.298}, "sites": [["Ag", "3a", 0, 0, 0], ["Pu", "3b", 0, 0, 0.5], ["F", "18f", 0.0146, 0.3874, 0.2416]], "relaxed_in": "r²SCAN", "starting_structure": "a calculated one from the Alexandria database"}, "values": {"magnetic_order": "ferromagnetic", "kind_of_order_is_decided_in_this_method": false, "net_moment_μB_per_formula_unit": 3.0, "magnetisation_T": 0.24, "site_moments_μB": {"Ag": -0.11, "Pu": 2.79}, "with_spin_orbit": {"sizes_of_spin_moments_μB": {"Pu": 2.61}, "net_spin_moment_μB_per_formula_unit": 2.84}, "without_it_on_the_same_k_points": {"sizes_of_spin_moments_μB": {"Pu": 2.79}, "net_spin_moment_μB_per_formula_unit": 3.0}, "list_of_orders": [{"order": "parallel spins", "energy_meV_per_magnetic_atom": 0}, {"order": "spins opposed in none of the Pu–Pu pairs at 5.60 Å and all at 6.32 Å", "energy_meV_per_magnetic_atom": 0.0}, {"order": "spins opposed in 2/3 of the Pu–Pu pairs at 5.60 Å and 1/3 at 6.32 Å", "energy_meV_per_magnetic_atom": 0.0}, {"order": "spins opposed in 2/3 of the Pu–Pu pairs at 5.60 Å and 2/3 at 6.32 Å", "energy_meV_per_magnetic_atom": 0.6}]}, "ground_state": {"method": "r²SCAN", "program": "dft", "energy_above_hull_meV_per_atom": 57}, "notes_on_the_results": {"notes": ["A second start reached a lower form with another magnetic state, so the kind of order isn't decided.", "By their coarse meshes of k-points, the list's energies can be several meV off.", "The lowest orders that were compared lie within 1 meV per magnetic atom of each other, so in this method the crystal would order only below about 10 K, if at all, unless other pairs of spins couple more strongly.", "Started from a learned potential's guess instead, DFT relaxes the crystal into another form, with space group Fm-3m and 21.47 Å³ per atom, which is 3 meV per atom lower. That form is antiferromagnetic, with moments of up to 2.83 μB within atomic spheres.", "Another structure of this formula, one built by analogy with a form of AgUF₆, in space group P4_2/mcm, lies 9 meV per atom below the crystal.", "The magnetic order is undecided, since the lowest states are too close to rank with confidence. One of them has opposed spins and no net moment, and the values are for another.", "No state is clearly lower than this one, of those found from five collinear starts. The list's distances and energies, per Pu, are from rougher runs with fewer k-points, on the structure relaxed from parallel spins. With the full k-points, and relaxed only where that promised a gain, the best other state lies 0.1 meV per Pu lower. That is so slight that parallel spins are shown by convention. The gap depends on the order: in r²SCAN and on the same k-points, another state, with opposed spins and no net moment, has a gap that is 0.07 eV wider. The list leaves out the state without moments, which lies at +2111."]}}